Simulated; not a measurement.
{"formula": "CuGa3P2Se2", "space_group": "P-4m2", "property": "refractive index and optical absorption", "method": {"name": "r²SCAN by independent particles, moved to HSE06's gap, without excitons, local fields, phonons or spin–orbit coupling", "program": "dft", "known_error": "In our tests on 54 crystals with direct gaps over 1.2 eV, it missed the refractive index measured below the gap by 3% on average, while Abbe numbers were about a quarter too high, and absorption near the edge was often only half the measured."}, "notes": ["The onsets share the error of HSE06's gap. In our tests on 80 compounds of Cu or Ag, HSE06 missed the measured gap by 0.35 eV on average, and was usually too narrow.", "The remaining notes are on the crystal's structure and ground state.", "r²SCAN puts Cu's and Ag's filled d levels too high, so such a compound's gap is typically 0.6 to 1.1 eV too narrow, and can close."], "caution": "Some of these results are doubtful; see the notes after them.", "structure": {"cell": {"a": 3.884, "c": 11.142}, "sites": [["Cu", "1a", 0, 0, 0], ["Ga", "1d", 0, 0, 0.5], ["Ga", "2f", 0.5, 0.5, 0.2578], ["P", "2g", 0, 0.5, 0.3783], ["Se", "2g", 0, 0.5, 0.8745]], "relaxed_in": "r²SCAN", "starting_structure": "a calculated one, made by putting other elements into a structure from the Materials Project or the Crystallography Open Database and relaxing it with the learned potential PET-OMat"}, "values": {"refractive_index_at_long_wavelengths": 2.89, "electronic_permittivity": 8.33, "refractive_index_at_589_nm": 3.27, "refractive_index_at_589_nm_by_polarisation": {"across c": 3.22, "along c": 3.36}, "birefringence_at_long_wavelengths": 0.079, "birefringence_at_589_nm": 0.144, "abbe_number": null, "onset_of_direct_absorption_at_1_per_μm_eV": 1.66, "onset_above_band_gap_eV": 0.09, "onset_of_direct_absorption_at_10_per_μm_eV": 2.75, "direct_absorption_at_589_nm_per_μm": 3.3, "efficiency_of_an_ideal_solar_cell_0.5_μm_thick_by_direct_absorption_percent": 26.9}, "ground_state": {"method": "r²SCAN", "program": "dft", "energy_above_hull_meV_per_atom": 8, "magnetic_order": "none"}, "notes_on_the_results": {"notes": ["Every transition is moved up by 0.72 eV, which makes the least direct gap 1.57 eV, as in HSE06. That is also its band gap.", "The transition across r²SCAN's least direct gap, at Γ, is allowed: its Kane energy 2|p|²/m is 3.1 eV, as a mean over polarisations (4.6 across c and 0.00 along c). That is summed over the 2 transitions within about 0.03 eV of the lowest.", "Some polarisation reaches 1 per μm at 1.61 eV, and at 1.92 eV all of them do, a spread of 0.31 eV. By axis, it is first reached at 1.61 eV across c and 1.92 eV along c.", "Up to 9 eV, the mean ε₂, smoothed, has a peak of 16 at 6.1 eV.", "Light of 589 nm lies above the direct gap, so the index there is the real part of a complex one, which we haven't tested and which can change fast with the wavelength. The mean index rises by 0.0705 from 656 to 486 nm, for an Abbe number of 32.2, which doesn't count, since the crystal absorbs at or near those wavelengths.", "Sunlight (AM1.5G) offers 26.4 mA/cm² above the band gap of 1.57 eV, of which a film 500 nm thick on a mirror, with no reflection at its front, absorbs 23.0. With only the radiative loss of a perfect absorber with that gap, a film's efficiency would be 26.9%."]}, "run_times": {"this_property": ["HSE06 single point with band energies (8 atoms, 147 k-points, bands at 3 k-points): 43 s on 16 vCPUs (AMD EPYC).", "r²SCAN single point with independent-particle optics, 2 runs (8 atoms, 196 k-points): 28 s (1 k-point for the optics, 12 empty bands) and 6.5 min (33 empty bands) on 4 vCPUs (Intel Xeon).", "Together these used 39 vCPU-minutes."]}}